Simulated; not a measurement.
{"formula": "Nd2CuO4", "space_group": "I4/mmm", "property": "the optical frequencies, with the atoms that move in each", "method": {"name": "lattice dynamics at Γ, starting from the crystal as relaxed in revPBE+D3", "program": "our DFT code", "run_in": "revPBE+D3", "as_run": ["Our DFT code calculated the vibrations at Γ by perturbation theory in revPBE+D3, for the relaxed crystal, in its magnetic order and averaged over that order's domains."], "in_general": "The harmonic frequencies at the zone centre of the primitive cell are calculated in the ground state's own method and magnetic order, for a metal or an insulator. They leave out the longitudinal shift, anharmonicity and the rest of the zone, so they can't show that a crystal is stable. Against 15 or more crystals' measurements, r²SCAN's and HSE06's highest frequency was typically 2 or 3% off, more if soft. Our DFT code gives the force constants, or VASP the forces on displaced atoms, from which our own scripts take them. The scripts impose the crystal's symmetry and the acoustic sum rule, and find the modes.", "caveats": ["The ground state's runs didn't search the filling of the open d or f shell, so a state of lower energy, perhaps with a gap, may have been missed.", "Our PAW files hold the 4f electrons of Nd in the core, as those of a trivalent ion, so its 4f moments and levels are left out unless a method treats that shell by name."]}, "notes": ["Our DFT code calculated the vibrations at Γ by perturbation theory in revPBE+D3, for the relaxed crystal, in its magnetic order and averaged over that order's domains."], "structure": {"cell": {"a": 3.959, "c": 12.222}, "sites": [["Nd", "4e", 0, 0, 0.3506], ["Cu", "2a", 0, 0, 0], ["O", "4c", 0, 0.5, 0], ["O", "4d", 0, 0.5, 0.25]], "relaxed_in": "revPBE+D3", "starting_structure": "a measured one from the Crystallography Open Database"}, "values": {"lowest_optical_vibration_at_Γ_in_cm⁻¹": 116, "highest_vibration_at_Γ_without_the_longitudinal_shift_in_cm⁻¹": 506}, "notes_on_the_results": {"notes": ["Optical vibrations at Γ in cm⁻¹, each with the element that has the largest share of its kinetic energy: 116 (×2, 53% Cu), 119 (82% Cu), 120 (×2, 99% Nd), 226 (100% Nd), 248 (87% O), 254 (100% O), 264 (×2, 81% O), 347 (100% O), 358 (×2, 90% O), 487 (×2, 88% O), 497 (97% O), 506 (×2, 99% O).", "Each element's frequency in cm⁻¹, if one of its atoms moved in every primitive cell, all in step, with the other atoms held, as a root mean square over sites and directions: Nd 146, Cu 196 and O 382. That leaves out the forces between an atom and its own copies, the nearest 4.0 Å away, so an atom that moved alone could be far faster. The root mean square of all the frequencies at Γ, with the three acoustic ones as zero, is 308 cm⁻¹."]}, "run_times": {"this_calculation": ["Our DFT code, revPBE+D3 DFPT Γ-point phonons with their ground state (14 atoms, 504 k-points, spin-polarised): 43 min on 16 vCPUs (Intel Xeon)."]}}